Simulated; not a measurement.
{"material": "A free film of tetragonal (P4₂/nmc) HfO2 with (001) faces, 6 layers of cations thick, at its crystal's own lattice, with 1 × (O replaced by 2 F) on each face of the cell", "series": ["A free film of tetragonal (P4₂/nmc) HfO2 with (001) faces, 6 layers of cations thick, at its crystal's own lattice, with both faces ended alike. What changes is the ending.", "A free film of HfO2 with faces that come from the fluorite cube's {100}, 6 layers of cations thick, at its crystal's own lattice, with 1 × (O replaced by 2 F) on each face of the cell. What changes is the phase and its face.", "A free film of a compound in the phase tetragonal (P4₂/nmc) with (001) faces, 6 layers of cations thick, at its crystal's own lattice, with 1 × (O replaced by 2 F) on each face of the cell. What changes is the compound.", "A free film of tetragonal (P4₂/nmc) HfO2 with (001) faces, 6 layers of cations thick, at its crystal's own lattice, with n × (O replaced by 2 F) on each face of the cell. What changes is the number n."], "method": "Plane-wave PAW DFT in VASP 6.6.1, with static nuclei and a 600 eV cutoff, on a neutral periodic film of Hf12O22F4 with 14 Å of vacuum and a dipole correction. It was cut from the crystal's r²SCAN+rVV10 structure (indexed on a cell of 3.565, 3.565 and 5.157 Å at 90.0°, 90.0° and 90.0°), with a face of 5.042 × 5.042 Å at 90.0°. Energies are on a 2×2 k-mesh that is shifted off Γ. Levels are on a 2×2 one with Γ, which can miss a band's edge, and so are HSE06's energies, as differences from r²SCAN+rVV10's. One-shot HSE06 is HSE06's energy and levels on r²SCAN+rVV10's orbitals, without self-consistency. There is no vibrational energy, substrate or electrode. The learned potential PET-MAD, with an electrostatic term of ours, relaxed 429 arrangements of a face on 1 cut of the crystal, with the inside held, and then 49 whole films. It also relaxed 1 start made from the forms that like films take at another thickness or strain, in a smaller cell or in a like compound. This film comes from such a start. With steps from PET-MAD, r²SCAN+rVV10 relaxed 8 structures, and this is the lowest. The others ended +0.24, +0.28, +0.32, +0.32, +0.38, +0.44 and +0.45 eV from it. One that only DFT keeps may have little or no barrier against leaving its phase. No larger cell was searched, and no other phase unless this film or a like one fell into it. Every atom was free, with no symmetry. The other functionals' values are single points on that structure and on its crystal's. By our own marks, a film keeps its phase if at most a twentieth of its middle layers' bonds break, as few are new, and as vectors they lie within 0.3 Å of the crystal's on average, and keep 40% of the differences between their lengths. A bond that moves by over 1.2 Å counts as broken.", "known_errors": ["We have no measured energy for this sort of ending.", "The crystals' ionisation energies in HSE06, one-shot or self-consistent, against 9 from photoemission on oxides and GaN: 7% off on average (our mark is 10%), and 3 are too large in size; the changes between them are 71% off (mark 50%), and 24 of 27 go the right way. This missed our marks.", "A search with twice the effort, from another seed, found a lower form, by over 0.02 J/m², in 3 of 34 films with an ending or moved ions that keep their phase. The largest gain was 0.09 J/m², or 8% of their mean surface energy.", "The records give the forms so found, but a film with no such start may have missed as much.", "In PBEsol, Quantum ESPRESSO's energies for each area differ from VASP's by 1.1% on average, in 82 of our bare films.", "On average over the 348 of our bare HfO2 films that had both, one-shot HSE06 differs from self-consistent HSE06 by 0.3% in the energy for each area, +0.05 eV (+0.6%) in the ionisation energy and +0.13 eV (+2.5%) in the gap.", "Another code, our DFT code, with its own PAW files, puts the polar, antipolar and tetragonal crystals' r²SCAN+rVV10 energies over the monoclinic's within 2.1 meV per cation of VASP's, and within 3.5%."], "doubts": ["Some of these results are doubtful; see the notes after them."], "thickness_at_the_crystal's_density_nm": 1.55, "r²SCAN+rVV10_phase": "Of the 48 bonds that its middle has as cut, it has broken 6, and it has made 0 new. As vectors they lie 0.57 Å from the crystal's, and have 158% of the differences between their lengths. The coordination there is 6.6. So it has left its phase, as it was cut. Of the compound's crystals that we calculated, each turned and strained to fit, the nearest to its middle is monoclinic (P2₁/c), with the atoms a root-mean-square 0.16 Å off, and the next is non-polar orthorhombic (Pbcn), at 0.34 Å. That is no close fit.", "energies": {"about": "The film's energy over that of its crystal and the gases, for the area of its two faces, so it's their mean. The cell takes up 4 HF and gives off 2 H2O, as free molecules at 0 K.", "excess_energy_J_per_m2": {"r²SCAN+rVV10": -0.18, "r²SCAN": -0.443, "PBEsol": -0.333, "LDA": -0.289, "one-shot HSE06": -0.488, "HSE06": -0.49}, "the_compound's_usual_phase": "monoclinic (P2₁/c)", "the_film's_energy_over_that_phase's_crystal_and_the_gases_meV_per_cation": {"r²SCAN+rVV10": 80.1, "r²SCAN": 30.5, "PBEsol": 46.8, "LDA": 38.1, "one-shot HSE06": 26.5, "HSE06": 25.2}, "its_own_crystal's_part_of_that_meV_per_cation": {"r²SCAN+rVV10": 127.8, "r²SCAN": 147.5, "PBEsol": 134.8, "LDA": 114.6, "one-shot HSE06": 155.5, "HSE06": 154.7}, "coverage": "3.93 × (O replaced by 2 F) per nm²", "energy_of_the_change_from_the_bare_film_eV": {"for": "each (O replaced by 2 F)", "r²SCAN+rVV10": -3.102, "r²SCAN": -3.059, "PBEsol": -2.819, "LDA": -3.233, "one-shot HSE06": -2.889, "HSE06": -2.886, "methods_agree_on_the_sign": "yes"}}, "r²SCAN+rVV10_stress": {"about": "The film's stress beyond its crystal's, as the mean of its two faces. It's positive where a face would shrink, and x is along the cell's first axis.", "excess_stress_N_per_m": {"xx": -4.84, "yy": -5.85, "xy": -1.38}}, "levels_eV": {"the_top's_vacuum_over_the_bottom's": {"r²SCAN+rVV10": 0.0, "r²SCAN": 0.0, "PBEsol": 0.0, "LDA": 0.0, "HSE06": 0.0}, "about_the_edges": "Against the vacuum beside each face. The film's own edges are its last filled and first empty levels, wherever in the film they lie.", "the_film's_own_edges": {"r²SCAN+rVV10": {"top": {"ionisation_energy": 8.13, "electron_affinity": 3.43}, "bottom": {"ionisation_energy": 8.13, "electron_affinity": 3.43}, "gap": 4.7}, "one-shot HSE06": {"top": {"ionisation_energy": 8.93, "electron_affinity": 2.95}, "bottom": {"ionisation_energy": 8.93, "electron_affinity": 2.95}, "gap": 5.98}, "HSE06": {"top": {"ionisation_energy": 8.93, "electron_affinity": 3.08}, "bottom": {"ionisation_energy": 8.93, "electron_affinity": 3.08}, "gap": 5.85}}}, "r²SCAN+rVV10_structure": {"about": "Coordinations are Hoppe's effective ones, with their weighted bond lengths. An anion's charge is Bader's, with its hydrogens'. A face's anions are those down to 1.2 Å under its outer layer of cations.", "space_group_within_0.05_A": "P-1", "its_cut_leaves_two_like_faces": true, "the_crystal": {"coordination": 6.8, "bond_A": 2.143, "bader_charge_e": 2.67, "anions": ["8 O on 4 cations at 2.21 Å, -1.33 e"]}, "layers_of_cations_from_the_top": {"coordination": [6.1, 6.6, 6.6, 6.6, 6.6, 6.1], "bond_A": [2.069, 2.107, 2.109, 2.109, 2.107, 2.069], "bader_charge_e": [2.66, 2.65, 2.65, 2.65, 2.65, 2.66]}, "spacings_between_them_A": [2.657, 2.658, 2.659, 2.658, 2.657], "their_changes_from_the_crystal's_percent": [3.1, 3.1, 3.1, 3.1, 3.1], "each_face's_anions_and_any_foreign_ones_inside": {"top": ["2 F on 2 cations at 2.10 Å, -0.75 e", "1 O on 2 cations at 1.94 Å, -1.17 e", "1 O on 3 cations at 2.08 Å, -1.31 e"], "bottom": ["2 F on 2 cations at 2.10 Å, -0.75 e", "1 O on 2 cations at 1.94 Å, -1.17 e", "1 O on 3 cations at 2.08 Å, -1.31 e"]}, "cell_A": [[5.042, 0.0, 0.0], [0.0, 5.042, 0.0], [0.0, 0.0, 29.8]], "fractional_positions": {"F": "0.9446 0.7453 0.7657; 0.4346 0.6878 0.7467; 0.0646 0.3123 0.2533; 0.5547 0.2549 0.2343", "O": "0.0160 0.2385 0.7578; 0.4996 0.1836 0.7056; 0.8756 0.7406 0.6816; 0.9649 0.2475 0.6719; 0.3432 0.7967 0.6571; 0.4151 0.3053 0.6133; 0.7858 0.7566 0.5937; 0.8820 0.2469 0.5839; 0.2560 0.6956 0.5660; 0.3299 0.1937 0.5236; 0.7019 0.7452 0.5048; 0.7975 0.2550 0.4952; 0.1695 0.8064 0.4764; 0.2433 0.3045 0.4340; 0.6174 0.7533 0.4161; 0.7136 0.2436 0.4063; 0.0843 0.6949 0.3867; 0.1561 0.2035 0.3429; 0.5345 0.7527 0.3281; 0.6237 0.2596 0.3184; 0.9998 0.8165 0.2944; 0.4834 0.7617 0.2422", "Hf": "0.7616 0.4554 0.7272; 0.1681 0.9660 0.7188; 0.6522 0.0341 0.6414; 0.0953 0.5417 0.6262; 0.5754 0.4589 0.5518; 0.0092 0.9604 0.5374; 0.4902 0.0398 0.4626; 0.9240 0.5413 0.4482; 0.4041 0.4584 0.3738; 0.8472 0.9660 0.3586; 0.3312 0.0342 0.2812; 0.7377 0.5448 0.2728"}}, "notes_on_the_results": {"doubts": ["This film has left the phase that it was cut from, so its values are those of the lowest form that was found, and its energy for each area isn't that phase's surface energy. ", "The bare film that its change counts from is only metastable, 0.19 J/m² over one that has left the phase, in r²SCAN+rVV10."]}, "run_times": ["a crystal's r²SCAN+rVV10 relaxation in VASP, with steps from PET-MAD, 6 runs (12 atoms): 264 to 519 s each on 8 vCPUs (AMD EPYC).", "a search of the faces with the learned potential PET-MAD, 5 runs (36 to 38 atoms): 170 to 396 s each on 16 vCPUs (AMD EPYC, Intel Xeon).", "a film's r²SCAN+rVV10 relaxation in VASP, with steps from PET-MAD, 11 runs (36 to 38 atoms): 432 to 2,117 s each on 16 vCPUs (AMD EPYC, Intel Xeon).", "relaxations with the learned potential PET-MAD, 4 runs (36 to 38 atoms): 31 to 46 s each on 8 vCPUs (AMD EPYC, Intel Xeon).", "a film's single points in VASP, in r²SCAN+rVV10, r²SCAN, PBEsol and the LDA, with Bader's charges by critic2, 2 runs (36 to 38 atoms): 533 to 952 s each on 16 vCPUs (AMD EPYC).", "a film's one-shot HSE06 single point in VASP, after one in r²SCAN+rVV10, 2 runs (36 to 38 atoms): 317 to 360 s each on 16 vCPUs (AMD EPYC).", "a film's HSE06 single point in VASP, after one in r²SCAN+rVV10, 2 runs (36 to 38 atoms): 1,336 to 2,613 s each on 32 vCPUs (AMD EPYC, Intel Xeon).", "a crystal's single points in VASP, in r²SCAN+rVV10, r²SCAN, PBEsol and the LDA, with Bader's charges by critic2, 2 runs (12 atoms): 239 to 288 s each on 8 vCPUs (AMD EPYC).", "a crystal's one-shot HSE06 single point in VASP, after one in r²SCAN+rVV10, 3 runs (12 atoms): 135 to 173 s each on 8 vCPUs (AMD EPYC).", "a crystal's HSE06 single point in VASP, after one in r²SCAN+rVV10 (12 atoms): 555 s on 16 vCPUs (AMD EPYC).", "a crystal's HSE06 single point in VASP, after one in r²SCAN+rVV10, 2 runs (12 atoms): 583 to 947 s each on 32 vCPUs (AMD EPYC).", "a crystal's r²SCAN+rVV10 relaxation in VASP, with steps from PET-MAD, 3 runs (12 to 24 atoms): 415 to 482 s each on 16 vCPUs (AMD EPYC).", "a crystal's single points in VASP, in r²SCAN+rVV10, r²SCAN, PBEsol and the LDA, with Bader's charges by critic2 (12 atoms): 176 s on 16 vCPUs (AMD EPYC).", "a molecule's r²SCAN+rVV10 relaxation in VASP, and its single points in the other functionals, 2 runs (2 to 3 atoms): 457 to 496 s each on 16 vCPUs (AMD EPYC)."]}